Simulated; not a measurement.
{"material": "amorphous SiO₂/largely crystalline HfO₂ with an oxide layer of 75% La and 25% B", "family": "dipole layers between amorphous silica and largely crystalline hafnia", "design": {"dopant": "B", "codopant": "La", "share": 75}, "added_cations_1e14_per_cm2": {"B": 1.81, "La": 5.44}, "method": "Learned potentials made this structure. NEP89 quenched the two films, and PET-MAD relaxed them, and then, with every mass set to 25 u, melted the middle of the stack at 5000 K, held it at 3200 K for 4.5 ps, cooled it to 1400 K in 9 ps and then to 100 K, and relaxed it. r²SCAN at 500 eV (PAW, Γ point, dipole correction) then relaxed it for up to 12 steps, towards 0.12 eV/Å. Atoms tagged 0 stayed where the potentials put them, and those tagged 2 moved as one body. The undoped stacks' and crystalline oxides' values were calculated beforehand in the DFT code, with the same PAW files. A threshold shift is the vacuum step of a blank, which is the same stack with a layer of HfO₂, less this stack's.", "check_against_measurements": "This method missed its check: for six elements, differences between mean shifts were 0.32 V off, where 0.25 was allowed and predicting no change gives 0.44. That supports a large change's direction, and not its size. The other quantities are unchecked.", "limits": "There is no silicon channel, gate metal or fixed charge, and the layer was put at the interface by hand. The potentials have no explicit long-range electrostatics. PET-MAD's energies favour large dipoles more than r²SCAN's do, so it probably exaggerates differences between layers. The slab's free faces can set its gap. The melt's height is fixed by an assumed volume for each oxide, which the added thickness mostly repeats.", "note": "This is one small glass. Its step scatters from glass to glass by 0.6 to 1.2 V, depending on the layer, so only the mean of many is a prediction. A state's shares are as the DFT code divides it among the atoms, and another division would give other shares.", "zero_of_the_shifts": "The blank only adds HfO₂ to HfO₂, which should shift nothing, yet its vacuum step lies 0.26 ± 0.05 V from that of the stack with no layer, for an unknown cause. So the zero of these shifts is unsure by about that much, and those from the blank were mostly more negative than the measured ones.", "threshold_shift_of_all_cells_V": {"mean": -0.609, "standard_error": 0.068, "cells": 127, "mean_from_the_stack_with_no_layer": -0.345}, "r2SCAN": {"vacuum_step_hafnia_less_silica_eV": -0.102, "slab_gap_eV": 4.104, "highest_filled_state_shares": {"O": 0.94, "Si": 0.0, "Hf": 0.05, "B": 0.0, "La": 0.0}, "lowest_empty_state_shares": {"O": 0.61, "Si": 0.17, "Hf": 0.01, "B": 0.0, "La": 0.21}, "threshold_shift_V": -1.188, "largest_force_left_eV_per_angstrom": 0.476, "dopants": {"B": {"effective_coordination_number": 2.96, "oxygen_bond_angstrom": 1.385, "share_of_its_oxygens_on_Si": 0.17, "share_of_its_oxygens_on_Hf": 0.5}, "La": {"effective_coordination_number": 5.28, "oxygen_bond_angstrom": 2.411, "share_of_its_oxygens_on_Si": 0.48, "share_of_its_oxygens_on_Hf": 0.59}}, "Si_O_Si_bridges": 41, "oxygens_on_one_Si": 14, "O_O_bonds": 0}, "structure_from_the_learned_potentials": {"cell_angstrom": [10.5, 10.5, 29.0], "elements": "O Si O Si O O O Si Si Si Si O O O O O O O Si O O O O O O O O Si Si O O O Si Si Si Si O O O O O Si O Si Si O O Si O O O Si Si Si O O Si O O O O O O O O O O Si Si O O Si O O O Hf Hf O O O O Hf Hf O O Hf O O O Hf Hf O Hf O O O O O O Hf Hf Hf O Hf Hf O O O O O O O O O Hf Hf Hf O O O O Hf Hf O O O Hf O O Hf O Hf Hf O Hf O O O O Hf O O O O B O O O La La O La La B O La O La O O O O O O", "tags": "00011100100010000111001100100010110000110000111000011111110011111011111012211122112222122111112111222211121111111112222122222211112121212212222211111111111111111111", "positions_angstrom": [[5.39, 8.342, 5.665], [2.246, 3.444, 5.749], [2.34, 6.485, 7.733], [2.052, 8.268, 11.731], [9.025, 5.114, 10.542], [4.037, 0.479, 10.16], [1.194, 2.421, 5.031], [0.856, 8.887, 6.247], [7.705, 4.413, 9.898], [4.861, 2.137, 6.363], [2.404, 6.354, 6.104], [0.125, 1.775, 7.356], [9.872, 9.796, 10.132], [1.341, 10.381, 5.81], [5.27, 7.155, 7.98], [6.27, 3.005, 6.375], [5.158, 4.375, 8.224], [3.704, 5.496, 10.49], [3.695, 1.844, 9.373], [6.019, 2.747, 17.926], [3.773, 2.955, 5.456], [7.704, 4.504, 8.259], [9.506, 3.106, 15.03], [3.452, 4.675, 13.056], [3.962, 6.274, 5.735], [1.108, 8.76, 7.845], [2.2, 8.067, 10.102], [6.443, 4.4, 7.228], [5.823, 9.786, 6.279], [7.312, 9.922, 5.69], [7.506, 0.357, 10.231], [1.628, 7.661, 5.509], [5.639, 4.039, 16.933], [7.84, 1.587, 11.249], [0.986, 2.712, 8.336], [5.941, 8.342, 8.836], [6.418, 5.698, 6.236], [5.719, 9.681, 7.907], [3.267, 9.335, 11.997], [0.788, 8.955, 12.359], [4.353, 1.982, 7.914], [0.433, 1.247, 5.853], [5.031, 0.62, 5.805], [8.786, 10.09, 6.242], [0.549, 3.452, 14.539], [4.969, 8.465, 10.11], [2.391, 6.846, 12.456], [1.553, 7.498, 8.746], [9.752, 8.802, 5.979], [9.444, 0.815, 5.391], [1.853, 4.984, 5.414], [2.696, 5.355, 11.801], [0.085, 5.143, 10.048], [4.52, 9.695, 11.036], [8.737, 7.72, 17.044], [6.844, 1.594, 12.578], [6.136, 0.322, 13.291], [6.28, 5.056, 10.468], [0.121, 3.906, 8.984], [8.699, 10.322, 7.858], [7.519, 8.41, 9.252], [4.004, 6.975, 15.011], [4.886, 0.617, 14.246], [0.329, 6.547, 9.298], [1.99, 1.909, 9.417], [2.088, 3.343, 7.348], [1.234, 4.867, 11.19], [8.47, 9.812, 9.393], [4.847, 4.54, 9.827], [7.552, 2.891, 10.34], [9.324, 1.646, 11.809], [5.295, 6.881, 6.379], [3.283, 2.719, 17.996], [7.732, 0.55, 23.965], [7.403, 9.3, 22.151], [4.886, 5.652, 19.831], [9.973, 9.156, 16.149], [7.741, 6.143, 18.423], [10.172, 0.554, 23.914], [4.875, 9.306, 21.955], [7.053, 9.847, 14.254], [2.27, 4.314, 18.648], [1.041, 4.05, 22.44], [2.48, 4.048, 23.967], [4.922, 7.554, 23.913], [8.877, 5.8, 23.54], [8.59, 7.945, 20.022], [7.731, 4.05, 23.969], [2.154, 2.3, 22.152], [10.33, 2.302, 19.843], [7.485, 2.564, 19.406], [6.127, 1.024, 20.093], [9.795, 9.504, 19.93], [2.221, 5.62, 16.988], [2.481, 0.549, 23.966], [2.948, 6.219, 19.346], [5.807, 7.369, 20.335], [0.778, 0.49, 20.379], [7.404, 2.301, 22.153], [3.626, 5.799, 23.541], [3.627, 9.298, 23.54], [6.291, 4.051, 22.441], [8.971, 2.888, 17.911], [9.308, 6.06, 19.956], [2.091, 6.327, 15.197], [2.153, 9.3, 22.152], [6.446, 8.169, 17.642], [4.652, 3.756, 15.648], [3.023, 8.724, 18.307], [1.008, 3.902, 20.198], [6.819, 7.506, 14.413], [6.125, 3.929, 20.281], [0.643, 7.582, 20.234], [0.402, 9.25, 18.219], [4.477, 2.299, 19.658], [1.04, 0.55, 22.441], [8.877, 2.3, 23.542], [10.172, 4.055, 23.91], [10.126, 2.307, 21.956], [0.837, 1.772, 18.202], [7.732, 7.55, 23.966], [1.041, 7.55, 22.438], [8.877, 9.3, 23.541], [2.481, 7.548, 23.964], [10.125, 9.309, 21.954], [10.125, 5.808, 21.955], [1.557, 7.35, 18.368], [1.074, 7.728, 16.107], [8.849, 0.213, 16.571], [10.06, 1.767, 16.57], [2.154, 5.798, 22.152], [2.184, 0.122, 18.037], [6.291, 7.55, 22.44], [3.589, 4.008, 20.178], [6.29, 0.549, 22.44], [3.468, 0.583, 19.576], [7.404, 5.799, 22.154], [10.172, 7.555, 23.911], [0.053, 5.748, 18.41], [3.626, 2.299, 23.542], [4.876, 2.305, 21.958], [4.921, 4.054, 23.913], [4.922, 0.551, 23.912], [4.875, 5.808, 21.956], [7.689, 8.565, 14.316], [0.954, 0.231, 16.099], [5.729, 9.878, 12.053], [4.994, 5.157, 17.896], [9.087, 5.186, 16.536], [0.666, 0.577, 11.548], [6.886, 4.689, 16.078], [5.143, 9.327, 19.474], [5.483, 5.446, 14.141], [7.596, 7.4, 17.781], [4.309, 3.056, 10.258], [5.09, 8.983, 15.744], [8.802, 3.926, 20.173], [3.183, 1.957, 15.271], [3.697, 0.155, 16.698], [8.761, 0.885, 19.746], [1.242, 3.136, 16.022], [9.026, 8.559, 14.478], [0.656, 5.092, 14.43], [1.286, 2.443, 13.531]]}, "structure_after_r2SCAN": {"cell_angstrom": [10.5, 10.5, 29.0], "elements": "O Si O Si O O O Si Si Si Si O O O O O O O Si O O O O O O O O Si Si O O O Si Si Si Si O O O O O Si O Si Si O O Si O O O Si Si Si O O Si O O O O O O O O O O Si Si O O Si O O O Hf Hf O O O O Hf Hf O O Hf O O O Hf Hf O Hf O O O O O O Hf Hf Hf O Hf Hf O O O O O O O O O Hf Hf Hf O O O O Hf Hf O O O Hf O O Hf O Hf Hf O Hf O O O O Hf O O O O B O O O La La O La La B O La O La O O O O O O", "tags": "00011100100010000111001100100010110000110000111000011111110011111011111012211122112222122111112111222211121111111112222122222211112121212212222211111111111111111111", "positions_angstrom": [[5.39, 8.342, 5.665], [2.246, 3.444, 5.749], [2.34, 6.485, 7.733], [2.16, 8.217, 11.773], [8.969, 5.147, 10.505], [3.877, 0.396, 10.104], [1.194, 2.421, 5.031], [0.856, 8.887, 6.247], [7.658, 4.414, 9.907], [4.861, 2.137, 6.363], [2.404, 6.354, 6.104], [0.125, 1.775, 7.356], [9.902, 9.489, 10.101], [1.341, 10.381, 5.81], [5.27, 7.155, 7.98], [6.27, 3.005, 6.375], [5.158, 4.375, 8.224], [3.614, 5.453, 10.311], [3.688, 1.818, 9.363], [6.427, 2.033, 17.04], [3.773, 2.955, 5.456], [7.704, 4.504, 8.259], [9.936, 2.375, 14.389], [3.375, 4.51, 12.818], [3.962, 6.274, 5.735], [1.108, 8.76, 7.845], [2.197, 8.082, 10.116], [6.443, 4.4, 7.228], [5.823, 9.786, 6.279], [7.312, 9.922, 5.69], [7.683, 0.412, 10.098], [1.628, 7.661, 5.509], [5.995, 3.369, 16.177], [8.15, 1.592, 11.095], [0.986, 2.712, 8.336], [5.941, 8.342, 8.836], [6.418, 5.698, 6.236], [5.719, 9.681, 7.907], [3.459, 9.198, 12.059], [0.976, 8.968, 12.472], [4.353, 1.982, 7.914], [0.433, 1.247, 5.853], [5.031, 0.62, 5.805], [8.786, 10.09, 6.242], [0.979, 2.832, 14.037], [4.978, 8.432, 10.107], [2.43, 6.736, 12.372], [1.553, 7.498, 8.746], [9.752, 8.802, 5.979], [9.444, 0.815, 5.391], [1.853, 4.984, 5.414], [2.642, 5.276, 11.627], [0.024, 5.161, 9.995], [4.559, 9.701, 10.991], [9.06, 7.069, 16.356], [7.575, 1.275, 12.609], [6.713, -0.022, 13.077], [6.218, 5.073, 10.468], [0.121, 3.906, 8.984], [8.699, 10.322, 7.858], [7.514, 8.38, 9.232], [4.45, 6.372, 14.527], [5.683, 0.137, 14.274], [0.304, 6.561, 9.252], [2.008, 1.92, 9.376], [2.088, 3.343, 7.348], [1.161, 4.864, 11.114], [8.526, 9.724, 9.362], [4.815, 4.506, 9.794], [7.425, 2.947, 10.518], [9.706, 1.869, 11.142], [5.295, 6.881, 6.379], [3.661, 1.893, 17.221], [7.821, -0.338, 23.242], [7.493, 8.412, 21.428], [4.929, 4.762, 19.122], [10.368, 8.418, 15.413], [8.086, 5.364, 17.591], [10.262, -0.333, 23.191], [4.964, 8.419, 21.232], [7.522, 9.096, 13.414], [2.311, 3.328, 17.84], [1.131, 3.162, 21.717], [2.57, 3.161, 23.244], [5.011, 6.667, 23.19], [8.967, 4.912, 22.817], [8.731, 7.033, 19.317], [7.821, 3.162, 23.246], [2.244, 1.412, 21.429], [10.45, 1.446, 19.143], [7.618, 1.715, 18.647], [6.27, 0.178, 19.327], [9.875, 8.622, 19.206], [2.576, 4.813, 16.333], [2.571, -0.339, 23.243], [3.029, 5.265, 18.655], [5.888, 6.47, 19.602], [0.907, -0.414, 19.614], [7.493, 1.414, 21.43], [3.716, 4.912, 22.818], [3.716, 8.411, 22.817], [6.381, 3.164, 21.718], [9.27, 1.931, 17.306], [9.529, 5.137, 19.197], [2.567, 5.599, 14.595], [2.243, 8.412, 21.429], [6.804, 7.467, 17.037], [4.945, 3.11, 14.932], [3.101, 7.875, 17.953], [1.033, 3.114, 19.508], [7.158, 6.789, 13.664], [6.179, 3.02, 19.547], [0.738, 6.64, 19.501], [0.546, 8.431, 17.512], [4.608, 1.443, 19.016], [1.13, -0.338, 21.718], [8.967, 1.413, 22.819], [10.262, 3.168, 23.187], [10.216, 1.42, 21.233], [1.216, 1.157, 17.618], [7.822, 6.662, 23.243], [1.131, 6.663, 21.715], [8.966, 8.412, 22.818], [2.571, 6.661, 23.241], [10.215, 8.422, 21.232], [10.214, 4.921, 21.232], [1.743, 6.446, 17.693], [1.438, 6.975, 15.465], [9.238, -0.498, 15.638], [10.404, 1.055, 15.92], [2.243, 4.911, 21.429], [2.308, -0.773, 17.561], [6.38, 6.662, 21.717], [3.605, 3.09, 19.428], [6.38, -0.338, 21.717], [3.566, -0.214, 19.048], [7.494, 4.912, 21.431], [10.262, 6.668, 23.188], [0.276, 4.815, 17.594], [3.716, 1.412, 22.819], [4.966, 1.418, 21.235], [5.011, 3.166, 23.19], [5.012, -0.336, 23.189], [4.964, 4.921, 21.234], [8.083, 7.796, 13.565], [1.373, -0.466, 15.591], [5.831, 10.183, 11.76], [5.376, 4.433, 17.21], [9.396, 4.666, 15.662], [0.852, 0.448, 11.28], [7.205, 4.042, 15.259], [5.249, 8.472, 18.795], [5.821, 4.849, 13.469], [7.943, 6.681, 17.116], [4.342, 3.006, 10.259], [5.594, 8.3, 15.196], [8.867, 3.091, 19.449], [3.61, 1.127, 15.022], [4.04, -0.84, 16.333], [8.897, -0.029, 19.018], [1.607, 2.501, 15.533], [9.393, 7.658, 13.795], [0.929, 4.458, 13.92], [1.765, 1.854, 13.028]]}, "run_times": ["melt and quench of 2 cells with the learned potential PET-MAD, 64 runs (164 atoms): 2,073 to 5,187 s each on 4 vCPUs (AMD EPYC, Intel Xeon).", "r²SCAN relaxation, 127 runs (164 atoms): 141 to 1,256 s each on 16 vCPUs (AMD EPYC, Intel Xeon).", "HSE06 single point, 4 runs (164 atoms): 614 to 1,033 s each on 16 vCPUs (Intel Xeon)."]}